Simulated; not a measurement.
{"formula": "ScAuSi", "space_group": "P-6m2", "property": "phonon-limited electrical resistivity", "method": {"name": "An attempt at harmonic phonons and their coupling to the electrons by linear response in r²SCAN, without spin–orbit coupling, and then at the Boltzmann equation, whose result our own script scales to the converged plasma energy", "program": "dft"}, "notes": ["The DFT code relaxed the crystal again in r²SCAN, where its volume is the same. Linear response gave its harmonic phonons and their coupling to the electrons, on a mesh that stands for a supercell 13 Å wide. The electrons' smearing of 0.4 eV, with which the phonons were calculated, can hide a weak charge-density wave. For the sums over the Fermi surface, the phonons and their coupling were interpolated onto a much denser mesh.", "Spin–orbit coupling is left out, which may matter with Au."], "caution": "Some of these results are doubtful; see the notes after them.", "values": {"resistivity_300K_microohm_cm": null}, "structure": {"cell": {"a": 4.222, "c": 6.87}, "sites": [["Sc", "1a", 0, 0, 0], ["Sc", "1b", 0, 0, 0.5], ["Au", "2h", "1/3", "2/3", 0.2146], ["Si", "2i", "2/3", "1/3", 0.296]], "relaxed_in": "r²SCAN", "starting_structure": "a measured one from the Crystallography Open Database"}, "ground_state": {"method": "r²SCAN", "program": "dft", "energy_above_hull_meV_per_atom": 0, "magnetic_order": "none"}, "notes_on_the_results": {"notes": ["No value is given. It is a semimetal or a poor metal, with a plasma energy of 1.4 eV in r²SCAN, whose few carriers depend too much on the functional and the mesh.", "The run's numbers follow all the same. They may be far off.", "By the Boltzmann equation, phonons give a perfect crystal 62.3 μΩ cm at 300 K, as the inverse of its mean conductivity. It is 47.8 in the plane of a and b, and 158 along c.", "Carriers, in r²SCAN: a plasma energy of 1.44 eV, 0.09 states per eV per atom at the Fermi level, and a root mean square speed of 0.41 × 10⁶ m/s. The plasma energy is a root mean square over directions. It is 1.56 in the plane of a and b, and 1.18 along c. The density of states is averaged over much less than 0.1 eV, and a mean over that range differs from it.", "Scattering: λ = 0.91, and λ_tr = 0.26 with each collision counted by how much it turns the current. Half of λ_tr comes from phonons under 6.7 meV. The lifetime, by Drude's formula, is 37.6 fs.", "In μΩ cm, the resistivity is 1207 λ_tr over the square of the plasma energy in eV, times 0.98 for how fully 300 K excites the phonons, and times 0.43 for the rest: the current favours the states that scatter least, and the bands change within kT of the Fermi level. With only the temperature and the phonons' excitation changed, as in Ziman's formula, it rises by 0.346% per K at 300 K, and falls to 13 μΩ cm at 77 K, where that formula errs high. Half of the resistivity at 77 K comes from phonons under 6.6 meV.", "The mean free path, weighted by the current, is 36.2 nm. A square wire 8 nm wide along the best of three directions at right angles would have 210 μΩ cm, if its walls scatter every electron diffusely. Wires in other directions may differ: in our two tests on cubic metals, they gave up to 7% more in NiAl, and about twice as much in ReO₃.", "By Drude's formula, the resistivity is scaled from the plasma energy on the Fermi surface's mesh to the converged one. The mean free path isn't scaled, and its change with the mesh isn't given. With an eighth of the points on the mesh for the Fermi surface, the resistivity comes out within 1%, and changes by up to 9% along single directions, and the wire's differs by 6%. That is usually mostly the coarser mesh's own error, and no error bar. The full mesh's density of states is within 3% of the converged one. The phonons' own mesh wasn't refined. At q = (0.5, 0, 0) and q = (0.5, 0, 0.5) in the reciprocal axes of the cell that is given, where a distortion would double the primitive cell, the phonons are merely interpolated, so an instability there could be missed.", "The remaining notes are on the crystal's structure and ground state.", "Spin–orbit coupling takes the ground state's density of states at the Fermi level from 0.12 to 0.15 per eV per atom."], "on_the_method": {"known_error": "In our tests it gave 0.35 to 1.6 times the measured resistivities of 37 compounds, and typically 0.85 times. Those runs had passed the checks that this one failed."}}, "run_times": {"this_property": ["r²SCAN single point, 2 runs (6 atoms): 8 s (144 k-points) and 11 s (1,008 k-points) on 4 vCPUs (AMD EPYC).", "r²SCAN relaxation (6 atoms, 486 k-points, 2 steps): 8 s on 4 vCPUs (AMD EPYC).", "r²SCAN DFPT electron–phonon coupling with its ground state, Boltzmann resistivity and Eliashberg equations (6 atoms, 486 k-points, 18-point q-mesh, 9,216-point fine k- and q-mesh): 21 min on 60 vCPUs (Intel Xeon).", "Together these used 21 vCPU-hours."]}}